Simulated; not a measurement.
{"formula": "Na2LaHgF8", "space_group": "P-1", "property": "effective masses", "method": {"name": "r²SCAN without spin–orbit coupling or phonons, as the bare bands' conductivity masses, averaged over each edge's carriers at 300 K", "program": "The DFT code and BoltzTraP2 26.3.1"}, "notes": ["A carrier's mass is the harmonic mean over directions.", "The distance to the next band is the least at one k-point, among the states within 0.1 eV of the edge.", "A density-of-states mass is that of one band with both spins which would hold as many carriers.", "Spin–orbit coupling on its heavy atoms can change the masses markedly.", "The moments are held in their order, which a real crystal may have lost at 300 K. Another order, even of nearly the same energy, can halve or double a heavy mass.", "Values are capped at 50 mₑ. A heavier mass is only rough, and the interpolation's noise can make it far too light.", "Coordinates of k are in the reciprocal axes of the conventional cell.", "The remaining notes are on the crystal's structure and ground state.", "r²SCAN can choose the wrong magnetic order, or give one to a crystal that really has none."], "caution": "Some of these results are doubtful; see the notes after them.", "values": {"electron_mass_mₑ": 10, "electron_masses_by_direction_mₑ": {"at 3° from [1−10]": 4.6, "at 14° from c": 23, "at 21° from [110]": 37}, "electron_density_of_states_mass_mₑ": 8.3, "effective_density_of_conduction_states_at_300_K_per_cm3": 6e+20, "conduction_bottom_at": "near k = (0.34, 0.34, 0.08)", "distance_to_the_next_conduction_band_of_its_spin_eV": 3.95, "distance_to_the_conduction_bottom_of_the_other_spin_eV": 3.75, "hole_mass_mₑ": 12, "hole_masses_by_direction_mₑ": {"at 4° from [1−10]": 6.0, "at 13° from [11−1]": 16, "at 16° from [111]": "over 50"}, "hole_density_of_states_mass_mₑ": 9.5, "effective_density_of_valence_states_at_300_K_per_cm3": 7.4e+20, "valence_top_at": "zone-boundary point k = (0.5, 0, −0.5)", "distance_to_the_next_valence_band_of_its_spin_eV": 0.27, "distance_to_the_valence_top_of_the_other_spin_eV": 0.19}, "structure": {"cell": {"a": 3.975, "b": 5.477, "c": 7.939, "alpha": 87.86, "beta": 90.05, "gamma": 86.91}, "sites": [["Na", "2i", 0.4951, 0.5033, 0.2582], ["La", "1a", 0, 0, 0], ["Hg", "1b", 0, 0, 0.5], ["F", "2i", 0.0287, 0.2703, 0.7645], ["F", "2i", 0.0453, 0.2128, 0.2768], ["F", "2i", 0.4287, 0.765, 0.4881], ["F", "2i", 0.4959, 0.2445, 0.0283]], "relaxed_in": "r²SCAN", "starting_structure": "a calculated one from the Alexandria database"}, "ground_state": {"method": "r²SCAN", "program": "dft", "energy_above_hull_meV_per_atom": 49, "magnetic_order": "ferromagnetic", "kind_of_order_is_decided_in_this_method": false}, "notes_on_the_results": {"notes": ["Holes, whose edge lies at the zone-boundary point k = (0.5, 0, −0.5): 5.97 mₑ at 4° from [1−10], 16.2 at 13° from [11−1] and 78 at 16° from [111], with a harmonic mean of 12.4. Their density-of-states mass, that of one band with both spins which would hold as many carriers as all their valleys do, is 9.51 mₑ. At the edge's own wavevector, the next band of its spin lies 0.40 eV lower. Among the states within 0.1 eV of the edge, that vertical distance falls to about 0.27 eV. The other spin's edge lies about 0.19 eV lower.", "HSE06 puts the conduction bottom at zone-boundary point k = (0.5, 0.5, 0), so the electrons' masses may differ from these.", "The gap of these bands, 0.85 eV, is well under HSE06's, 2.11, so their edges may be other states than the real ones, or have other shapes.", "The remaining notes are on the crystal's structure and ground state.", "The magnetic order is undecided, since the lowest states are too close to rank with confidence.", "The gap depends on the order: in r²SCAN and on the same k-points, another state, with opposed spins and no net moment, has a gap that is 0.08 eV wider.", "At its size, the gap in r²SCAN is typically 20 to 40% too narrow, by our tests, and can be under half the real one."], "on_the_method": {"known_error": "We have no test on magnets or on bands as narrow as its electrons' and holes', whose masses depend strongly on the functional, and whose real carriers often hop as small polarons."}}, "run_times": {"this_property": ["r²SCAN single point with band energies, 5 runs (12 atoms, 240 k-points, spin-polarised): from 11 s (bands at 1 k-point) to 54 s (bands at 320 k-points) on 16 vCPUs (Intel Xeon), summing to 2.6 min.", "BoltzTraP2, band interpolation and Boltzmann transport (12 atoms, 6 bands, 431 irreducible k-points): 5 s on 4 vCPUs (Intel Xeon).", "Together these used 42 vCPU-minutes."]}}